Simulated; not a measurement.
{"formula": "CaYPt2", "space_group": "P4/mmm", "property": "optical response and colour of a metal", "method": {"name": "r²SCAN", "program": "dft", "known_error": "In our tests on 21 metals, its reflectance near 633 nm missed the measured one by 4 percentage points in the median, but by 19 to 28 in copper, TiN and AuAl₂, and in an earlier test by 38 in VN."}, "notes": ["The spectrum is that of independent particles, without local fields or spin–orbit coupling. The free electrons' damping isn't calculated, but taken as 0.1 eV. The transitions between bands are smeared by 0.1 eV, and their lifetimes, which would smooth peaks and dips, are left out.", "A reflectance is a flat surface's at normal incidence, and the colour is that of its mirror reflection in daylight. They and ε are means over polarisations. The film is free-standing and has that mean ε, and the sunlight is AM1.5G. The sphere is far smaller than the wavelength, and a value for a range is a mean over photon energy.", "The lowest plasmon is taken as the first energy at which ε₁ rises through zero with an ε₂ under 2, or under 5 if that zero is sharp. The strongest peak of energy loss can lie far higher. Over 8 eV ε₁ often grazes zero, so the plasmon can be many eV wide, and another zero could have counted. Its energy hasn't been tested against measurement."], "caution": "The crystal's structure or ground state is in some doubt; see the notes after the results.", "structure": {"cell": {"a": 3.475, "c": 7.005}, "sites": [["Ca", "1a", 0, 0, 0], ["Y", "1b", 0, 0, 0.5], ["Pt", "2h", 0.5, 0.5, 0.2675]], "relaxed_in": "r²SCAN", "starting_structure": "a calculated one from the Alexandria database"}, "values": {"unscreened_plasma_energy_of_free_electrons_eV": 6.12, "polarisation_of_plasmon_and_onset": "none, as they are those of the mean ε", "lowest_plasmon_eV": 10.79, "interband_onset_eV": null, "reflectance_percent": {"450 nm": 47, "550 nm": 61, "633 nm": 68, "650 nm": 68}, "permittivity_at_633_nm": {"ε1": -11, "ε2": 14}, "interband_ε2": {"0.5 eV": 32, "0.75 eV": 9.9, "1 eV": 10, "1.25 eV": 20, "1.5 eV": 22, "2 eV": 12, "3 eV": 5.9, "5 eV": 6.7}, "plasmonic_quality_−ε1/ε2_at_633_nm": 0.82, "colour_CIELAB": {"L*": 82, "a*": 1, "b*": 14, "C*": 14}, "sunlight_absorbed_by_an_opaque_piece_percent": 36, "daylight_through_a_10_nm_film_percent": 38, "width_of_hyperbolic_range_eV": 0.0, "absorption_of_a_small_sphere_in_water_um2_per_um3": {"400 to 700 nm": 30, "700 to 1350 nm": 6.1}, "mean_interband_ε2_from_800_to_2500_nm": 16}, "ground_state": {"method": "r²SCAN", "program": "dft", "energy_above_hull_meV_per_atom": 27, "magnetic_order": "none"}, "notes_on_the_results": {"notes": ["The free electrons' plasma energy is 6.12 eV (6.1 across c and 6.2 along c). The mean ε₁ first rises through zero at 3.24 eV, but with an ε₂ of 6.0 that is too damped to count as a plasmon. The lowest zero that is sharp, or has little loss, is the plasmon at 10.79 eV.", "Up to 8 eV, the mean ε₂ of the transitions between bands has local peaks of 22 at 1.5 eV and 10 at 5.6 eV. It is already over 1 at 0.3 eV, the lowest energy that is looked at, so no onset is given. A clear window, in which it stays under 1 just above the plasmon, is looked for only where the plasmon lies under 5 eV.", "Between 0.5 and 5 eV, a small sphere of it in water absorbs with its most prominent peak at 2.92 eV, where its cross-section for each volume is 47 μm² per μm³ and ε is −1.8 + 6.2i for the polarisation that absorbs most. The sphere's plasmon needs ε₁ near −3.5 and a small ε₂.", "The remaining notes are on the crystal's structure and ground state.", "The crystal lies 27 meV per atom above another structure of this formula, one built by analogy with a form of LuYPt₂, in space group Pmn2_1."]}, "run_times": {"this_property": ["r²SCAN single point with independent-particle optics (4 atoms, 726 k-points, 45 empty bands, k·p interpolation between the k-points): 4.8 min on 4 vCPUs (AMD EPYC)."]}}